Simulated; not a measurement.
{"property": "adsorption energy", "adsorbate": "Ti(OMe)4", "adsorbate_name": "tetramethoxotitanium", "adsorbate_formula": "C4H12O4Ti", "surface": "bare CoSi₂(111), ending in a Si–Co–Si trilayer", "series": ["Adsorption of compounds of Ti on bare CoSi₂(111), ending in a Si–Co–Si trilayer, changing the ligands", "Adsorption of Ti(OMe)4 on bare silicides and aluminides, changing the compound"], "definition": "The energy of the slab with one adsorbate, less those of the relaxed clean slab and the free adsorbate, so that a negative one means binding. It has no zero-point, thermal or spin–orbit term.", "method": "Plane-wave PAW DFT, with a dipole correction and Gaussian smearing of 0.2 eV, extrapolated to none. r²SCAN+rVV10 relaxed the slabs at a cutoff of 570 eV with a shifted 3×3 mesh. rev-vdW-DF2 and vdW-DF2 each relaxed the lowest structure and its references again, with no search of its own (so a looser form may be lower in it) and with the slab scaled to its own lattice, at 510 eV (570 for vdW-DF2). The free adsorbate is in a box, at Γ with 0.01 eV of smearing, relaxed from a conformer that the learned potential OrbMol chose. The DFT code's cutoffs are the middle of a smooth edge, and its single points have its search for lower electronic states. The slab's runs have no spin, and that with the adsorbate was tested for a magnetic state.", "slab": "The slab was cut from the bulk crystal, with 3 Si–Co–Si trilayers. The lowest is held at the bulk's places. Its cell has 54 Si and 27 Co, and one adsorbate on one side, which is 0.91 per nm².", "search": "The learned potential PET-MAD with D3 and another learned potential proposed poses from 240 starts and 48 further moves. DFT took a few steps in 10 trials, and went on to relax 3. The search was for the whole molecule, and didn't look for its reactions, whose products may lie much lower. Starts were put in contact, so a barrier may lie between the gas and a structure here.", "known_errors": "This sort of face wasn't checked against measurements. On others r²SCAN+rVV10 mostly bound small adsorbates too strongly, with mean errors of 23% for atoms, radicals and CO on bare metals, 31% for other molecules there and 41% on bare conducting compounds. Against the RPA on its own structures, on Cu, Ru, Mo and TiN, r²SCAN+rVV10 bound molecules more strongly by 0.42 eV on average (44%, in 38 cases), and atoms and radicals by 0.45 eV (12%, in 17). rev-vdW-DF2 did so by 21% and 13%. In 70 random cases, two searches that were at least as thorough as this one differed by over 0.05 eV in five (by up to 1.2 eV, or about 50%), and in a sixth only one of them found a minimum with the molecule whole. So a lower structure is missed in a few per cent or more. In 25 cases, 1.3 to 2 times the area moved the energy by 0.02 eV on average (1%), and 0.19 at most. On ten metallic faces two more held layers moved CO's and O's energies by 0.06 eV on average (2%), and by 0.13 at most.", "notes": ["The energies count from a single molecule, but its vapour can be largely dimers or larger clusters, from which it would bind less strongly."], "adsorption_energy_eV": {"r²SCAN+rVV10": -2.9, "rev-vdW-DF2": -2.31, "vdW-DF2": -1.13}, "agreement": "The 3 functionals agree on the sign. They span 1.77 eV, or 61% of r²SCAN+rVV10's value.", "log10_of_the_desorption_rate_per_s": {"about": "Only an estimate, which takes the binding energy for the barrier. Its prefactor of 1e16 per second is assumed, and could be off by two or three powers of ten. Each 0.1 eV of error in the energy is about another, and r²SCAN+rVV10 mostly binds too strongly, so the true rate is probably higher, and may lie outside the range. A reaction may come first.", "150 °C": {"r²SCAN+rVV10": -19, "range_over_the_functionals": [-19, 3]}, "300 °C": {"r²SCAN+rVV10": -10, "range_over_the_functionals": [-10, 6]}}, "in_r²SCAN+rVV10": {"geometry": {"about": "A bond here is a distance within 0.4 Å of the sum of two covalent radii, or 0.3 Å with H.", "binding": "Its Ti is bonded to 1 Co of the surface; 3 of its O are each bonded to 1 Si of the surface.", "bonds_to_the_surface": {"adsorbate Ti (which had bonds to 4 O) to surface Co": {"ang": [2.48], "bond_index_ICOBI": [0.57]}, "adsorbate O (which had bonds to 1 C and 1 Ti) to surface Si": {"ang": [1.78, 1.78, 1.78], "bond_index_ICOBI": [0.52, 0.52, 0.52]}}, "height_of_its_lowest_O_over_the_outermost_Si_ang": 1.74, "its_most_changed_bonds_free_and_adsorbed_ang": {"Ti–O": [[1.804, 1.964], [1.804, 1.963], [1.804, 1.962], [1.804, 1.833]], "C–O": [[1.401, 1.439], [1.401, 1.439], [1.401, 1.439], [1.401, 1.392]]}, "largest_move_in_the_slab_but_for_H_ang": {"Co": 0.08}, "shortest_distance_to_its_periodic_images_ang": 4.12}, "parts_of_the_energy_eV": {"straining_the_slab": 0.14, "straining_the_adsorbate": 1.59, "between_its_periodic_images_without_the_slab": 0.0, "joining_the_two_in_those_shapes": -4.63}, "rVV10's_term_within_the_whole_eV": -0.75, "bader_charges_e": {"net_on_the_adsorbate's_atoms": -0.86, "at_its_closest_bonds_before_and_after": {"adsorbate Ti (which had bonds to 4 O)": [2.26, 2.06], "surface Co": [-1.02, -1.35], "adsorbate O (which had bonds to 1 C and 1 Ti)": [-1.17, -1.38], "surface Si": [0.41, 0.99]}}, "dipole_of_the_free_adsorbate_debye": 0.04, "work_function_clean_and_covered_eV": [5.33, 3.17], "d_band_centre_of_the_clean_site_from_the_fermi_level_eV": {"Co": -1.28}, "other_relaxed_structures": [{"binding": "Its Ti is bonded to 1 Co of the surface; 2 of its O are each bonded to 1 Si of the surface.", "closest_bonds": ["adsorbate Ti (which had bonds to 4 O) to surface Co, 2.70 Å", "adsorbate O (which had bonds to 1 C and 1 Ti) to surface Si, 1.74 Å"], "energy_from_the_same_zero_eV": -2.78}, {"binding": "Its Ti is bonded to 1 Co and 1 Si of the surface; 2 of its O are each bonded to 1 Si of the surface.", "closest_bonds": ["adsorbate Ti (which had bonds to 4 O) to surface Co, 2.67 Å", "adsorbate Ti (which had bonds to 4 O) to surface Si, 2.66 Å"], "energy_from_the_same_zero_eV": -2.47}], "structure": {"about": "In Å, from the slab's nearest atom, with z along the outward normal.", "cell_ang": [[11.259, 0.0, 0.0], [-5.629, 9.75, 0.0], [0.0, 0.0, 32.0]], "adsorbate": ["Ti 1.89 1.10 1.86", "C -0.71 -0.43 2.74", "O 0.19 0.13 1.76", "H -0.42 -0.05 3.71", "H -1.72 -0.13 2.48", "H -0.62 -1.52 2.70", "C 4.52 -0.39 2.74", "O 3.59 0.11 1.76", "H 4.74 -1.43 2.51", "H 4.06 -0.30 3.72", "H 5.44 0.20 2.68", "C 1.88 4.11 2.74", "O 1.91 3.06 1.76", "H 2.03 3.66 3.72", "H 0.91 4.61 2.68", "H 2.68 4.82 2.50", "C 1.88 1.07 5.09", "O 1.89 1.09 3.70", "H 1.15 1.78 5.48", "H 2.87 1.34 5.49", "H 1.63 0.07 5.46"], "nearest_atoms_of_the_slab": ["Si 0.00 0.00 0.00", "Si 3.79 0.00 0.00", "Si 1.90 3.28 0.00", "Co 1.90 1.09 -0.61", "Si -3.74 0.04 0.03", "Si 3.79 6.50 0.03", "Si 5.62 -3.25 0.03", "Co -1.86 1.09 -0.67", "Co 3.77 4.35 -0.67", "Co 3.77 -2.16 -0.67", "Co 5.65 1.10 -0.67", "Co 0.02 -2.16 -0.67", "Co 0.02 4.34 -0.67", "Si 0.01 2.18 -1.37", "Si 3.78 2.18 -1.37", "Si 1.90 -1.08 -1.37"]}}, "as_the_other_functionals_relaxed_it": {"rev-vdW-DF2": {"lattice_longer_by_percent": 0.8, "bond_from_its_Ti_to_Co_ang": 2.51}, "vdW-DF2": {"lattice_longer_by_percent": 3.1, "bond_from_its_Ti_to_Co_ang": 2.58}}, "orbital_levels_from_the_vacuum_eV": {"about": "An empty level within 1.2 eV of the vacuum is left out.", "r²SCAN+rVV10": {"free_adsorbate": {"highest_filled": -6.44, "lowest_empty": -1.54}}}, "runs_below": "They are those on the slab with its adsorbate, and any that ran out of memory. The references' had like inputs, and are left out with their warnings. The first steps were stopped after six on purpose, which the DFT code can call a failure.", "run_times": ["run in the DFT code that needed more memory: 54 s on 8 vCPUs (AMD EPYC).", "relaxations with a learned potential, and not DFT (102 atoms): 54 s on one shared H100.", "search for poses with the learned potential PET-MAD-S 1.6.0 and D3 (102 atoms): 1,473 s on 16 vCPUs (Intel Xeon).", "r²SCAN+rVV10 first steps from several poses in the DFT code, 3 runs (102 atoms): 1,208 to 2,513 s each on 8 vCPUs (AMD EPYC, Intel Xeon).", "r²SCAN+rVV10 relaxation, 3 runs (102 atoms): 136 to 517 s each on 8 vCPUs (AMD EPYC).", "r²SCAN+rVV10 single point (102 atoms): 3,834 s on 16 vCPUs (Intel Xeon).", "r²SCAN+rVV10 single point, 2 runs (102 atoms): 378 to 393 s each on 8 vCPUs (AMD EPYC).", "rev-vdW-DF2 relaxation (102 atoms): 1,133 s on 8 vCPUs (AMD EPYC).", "rev-vdW-DF2 single point (102 atoms): 229 s on 8 vCPUs (Intel Xeon).", "vdW-DF2 relaxation (102 atoms): 3,381 s on 8 vCPUs (Intel Xeon).", "vdW-DF2 single point (102 atoms): 214 s on 8 vCPUs (Intel Xeon)."]}